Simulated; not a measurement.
{"formula": "YFe2Br8", "space_group": "Cm", "property": "altermagnetism and spin splitting", "method": {"name": "r²SCAN+U+rVV10 (U = 2.5 eV on Fe)", "program": "dft", "known_error": "Its classing of a given order agreed with a second analysis for all 137 antiferromagnets in our tests, so it is as sure as the calculated order and structure."}, "notes": ["The remaining notes are on the crystal's structure and ground state.", "In our tests on five chlorides and bromides, the gap in r²SCAN with a U was up to 1.5 eV too narrow.", "r²SCAN+U+rVV10 can choose the wrong magnetic order, or give one to a crystal that really has none.", "With a U, an order of the d orbitals can distort a crystal far more than it really does."], "structure": {"cell": {"a": 13.752, "b": 7.873, "c": 6.467, "beta": 92.94}, "sites": [["Y", "2a", 0, 0, 0], ["Fe", "2a", 0.1755, 0, 0.6439], ["Fe", "2a", 0.815, 0, 0.3948], ["Br", "2a", 0.1654, 0, 0.2591], ["Br", "2a", 0.3377, 0, 0.77], ["Br", "2a", 0.6564, 0, 0.2707], ["Br", "2a", 0.8158, 0, 0.7635], ["Br", "4b", 0.0747, 0.2464, 0.76], ["Br", "4b", 0.4039, 0.2649, 0.2635]], "relaxed_in": "r²SCAN+U+rVV10 (U = 2.5 eV on Fe)", "starting_structure": "a calculated one from the Alexandria database"}, "values": {"is_altermagnet": false, "largest_spin_moment_within_a_sphere_μB": 3.84}, "ground_state": {"method": "r²SCAN+U+rVV10", "program": "dft", "energy_above_hull_meV_per_atom": 88, "magnetic_order": "antiferromagnetic"}, "notes_on_the_results": {"notes": ["In the calculated order, spins are opposed in all of the Fe1–Fe2 pairs at 4.70 Å and in none at 5.13 Å. An element's sites are numbered as they come in the structure. The real crystal's pattern can be another.", "It isn't an altermagnet, since a translation takes one spin's atoms to the other's, which makes the two spins' bands the same at every k-point. None of the orders that were searched is one.", "The remaining notes are on the crystal's structure and ground state.", "The crystal's relaxation began in space group C2/m with 11 atoms in the primitive cell, and didn't keep that symmetry."]}}